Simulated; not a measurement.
{"film": "amorphous In–Zn oxide (In:Zn = 1:5)", "defect": "one added H", "method": "Plane-wave PAW DFT in VASP 6.6.1, with the potentials In_d, Ga_d_GW, Zn, O and H, at 450 eV, in a periodic amorphous cell of about 72 metal atoms, made self-consistent at the one k-point (¼, ¼, ¼). Each run begins with a rough one in PBEsol, which in a charged cell gives a BRMIX warning, as it starts from neutral atoms. Every run is a single point at a structure that r²SCAN relaxed in our DFT code, in a cell that a learned potential had quenched. A defect's structure is a minimum from a search about one site. It needn't be the lowest there, nor its charge the stable one. The cell has one defect for about 100 O, and a uniform background cancels any charge. Its O are matched to the perfect film's by the least movement, which also names any vacant site, and a distance from the defect is from the nearest of that site and its H. r²SCAN and LAK are meta-GGAs, and HSE06 is a screened hybrid. A quadrupole coupling, as NMR sees it, is C_Q = eQV_zz/h, where V_zz is the largest principal value in size of the electric field gradient at the nucleus, with the atoms at rest and no spin. η is that tensor's asymmetry, from 0 to 1, and near 1 the sign of C_Q means little. Q is 2.85783 for ²H, −25.58 for ¹⁷O, 772 for ¹¹⁵In, 107 for ⁷¹Ga and 122 for ⁶⁷Zn, in mb (Pyykkö, Mol. Phys. 116, 1328, 2018), the last good to 8%. The cores are frozen, so their polarisation is left out. The atoms described are any H, any hydroxyl's O, the nearest metal to any H on metal and, where electrons are trapped, the nearby metal or pair of metals whose spheres gain most s electrons in r²SCAN. Beside an H, those must also match the metals that hold the electrons in our DFT code. If that leaves no O or no metal, the most changed one is added, which is that within 4 Å whose 1s level the defect moves most, up or down. In, Ga and Zn count as bonded to O within 2.65, 2.35 and 2.5 Å, and to H within 2.45, 2.2 and 2.25, and H to O within 1.3.", "film's_making": "The film is modelled by 6 cubic, periodic and stoichiometric cells of 150 atoms, with no surface and no hydrogen of their own. A learned potential cooled each from a melt, at 30 K/ps from 1,900 to 700 K, at no pressure. Most compositions were cooled more slowly, but those like this one then tend to crystallise. 2 more of this film's cells were dropped for beginning to crystallise. r²SCAN relaxed the cells to zero pressure, though a cube keeps a shear stress of about 1 GPa, and aged them: it put a vacancy (neutral, and +2) or a proton at each O, or a hydride beside each metal atom, relaxed, undid that and relaxed again, and kept any form that was over 0.04 eV lower with no O–O or metal–metal bond. A wider search can still find lower ones. A sputtered or ALD film isn't made so, and its structure may differ.", "known_errors": "Against PySCF's r²SCAN with all electrons in 11 small molecules, the gradients at In, Ga and Zn were on average 10 to 12% too small with the usual potentials, and 2 to 4% with semicore ones, which free the next s and p shells. With either they were about 4% too small at O, and 3% too large at H. In four cells of amorphous InGaZnO₄, semicore potentials raised In's by 10%, Ga's by 9% and Zn's by 4%. No value here is corrected for that. In five defects' cells with the usual potentials, a cutoff of 600 eV or four k-points moved an element's in r²SCAN by under 1% on average. No larger cell was tried, and no second code has repeated a film.", "lab_check": "Against seven measured couplings of Zn, Ga and O in crystalline oxides and hydroxides, r²SCAN's median miss was 20%, which misses our bar of 15%, LAK's 20% and HSE06's 18%. r²SCAN's were 20 to 26% too small at three Ga, 43% at the one Zn, and up to 17% too large at three O. With semicore potentials, which we tried afterwards, its median miss was 18%. We found none at In or H, or in a film.", "series": "Quadrupole couplings: added H atoms in amorphous In–Zn oxide (In:Zn = 1:5)", "cell": {"name": "cell 2, site 79", "atoms_with_no_defect": "In12 Zn60 O78", "side_Å": 12.24, "film's_density_g/cm³": 5.92}, "charge": "+1", "hydrogen_is": "a hydroxyl", "atoms_within_4_Å_of_the_defect_or_described_below,_by_their_numbers_in_this_cell,_xyz_in_Å": "H 150: 0.00 0.00 0.00; O 117: 0.18 0.08 1.00; O 85: -0.03 0.14 -1.54; Zn 38: 1.47 1.27 -1.37; Zn 63: 1.89 -0.91 1.23; Zn 42: 0.06 2.05 1.34; Zn 67: -1.08 -1.20 1.93; Zn 56: -1.63 1.21 -1.49; Zn 27: 0.16 -2.72 -0.46; O 82: -1.55 -2.29 0.29; O 109: -0.84 2.68 -0.34; O 79: 2.81 0.55 -0.11; O 142: 2.10 -2.34 -0.04; Zn 47: -0.17 -1.16 -3.01; Zn 23: -3.25 -1.21 0.11; O 125: -3.28 0.18 -1.16; O 73: 0.60 -1.90 2.90; O 97: -2.91 -0.60 1.91; Zn 59: 3.12 -1.12 -1.28; O 113: -1.39 2.04 2.63; O 81: 2.18 -1.11 -2.96; O 72: 0.19 -3.04 -2.38; O 136: 1.72 2.69 2.26; Zn 31: -3.20 1.32 1.99", "nuclei": [{"nucleus": "²H of atom 150", "is": "a hydroxyl's H", "neighbours_(and_how_many_O_each_metal_has)": "nearest O at 1.022 and 1.54 Å; its O has Zn at 2.00 Å (5 O), Zn at 2.00 Å (4 O), Zn at 2.02 Å (4 O)", "C_Q_MHz": {"r²SCAN": 0.143, "LAK": 0.138, "HSE06": 0.142}, "η": {"r²SCAN": 0.04, "LAK": 0.04, "HSE06": 0.04}}, {"nucleus": "¹⁷O of atom 117", "is": "a hydroxyl's O", "neighbours_(and_how_many_O_each_metal_has)": "Zn at 2.00 Å (5 O), Zn at 2.00 Å (4 O), Zn at 2.02 Å (4 O); H at 1.022 Å", "from_the_defect_Å": 1.02, "in_the_perfect_film": "Zn at 1.89 Å (4 O), Zn at 1.92 Å (4 O), Zn at 1.95 Å (4 O), Zn at 2.39 Å (5 O)", "moved_from_there_Å": 0.84, "in_the_perfect_film_in_r²SCAN": {"C_Q_MHz": 2.98, "η": 0.23}, "C_Q_MHz": {"r²SCAN": -3.23, "LAK": -3.61, "HSE06": -3.23}, "η": {"r²SCAN": 0.55, "LAK": 0.45, "HSE06": 0.57}}, {"nucleus": "⁶⁷Zn of atom 56", "is": "the most changed metal within 4 Å", "neighbours": "O at 1.92, 1.97, 1.99 and 2.02 Å; nearest metal Zn at 2.71 Å", "from_the_defect_Å": 2.52, "in_the_perfect_film": "O at 1.94, 1.96, 2.03 and 2.04 Å; nearest metal Zn at 2.70 Å", "moved_from_there_Å": 0.23, "in_the_perfect_film_in_r²SCAN": {"C_Q_MHz": -17.2, "η": 0.89}, "C_Q_MHz": {"r²SCAN": -16.9, "LAK": -17.2, "HSE06": -17.6}, "η": {"r²SCAN": 0.56, "LAK": 0.56, "HSE06": 0.53}}], "other_atoms_within_4_Å": {"columns": "the atom (and its neighbours), its distance from the defect in Å, C_Q in MHz in the perfect film in r²SCAN, the same here in r²SCAN, LAK and HSE06, and η here in r²SCAN", "rows": ["O 85 (Zn3, was Zn4) 1.54 2.86 -2.45 -2.36 -2.52 0.70", "Zn 38 (3 O) 2.37 44.6 49.0 50.1 49.7 0.33", "Zn 63 (5 O, was 4 O) 2.44 26.1 19.7 20.0 20.4 0.81", "Zn 42 (4 O) 2.45 9.0 7.7 7.9 8.1 0.55", "Zn 67 (4 O) 2.52 35.6 -21.9 -22.3 -23.0 0.33", "Zn 27 (4 O) 2.76 -18.8 26.9 27.4 27.4 0.58", "O 82 (Zn4) 2.78 -2.60 -3.31 -3.15 -3.46 0.66", "O 109 (InZn3) 2.83 -2.09 2.25 2.21 2.33 0.93", "O 79 (InZn4) 2.87 -1.68 -2.14 -2.05 -2.23 0.70", "O 142 (Zn4) 3.15 2.41 2.57 2.52 2.61 0.70", "Zn 47 (5 O) 3.23 -20.5 17.8 18.3 18.2 0.56", "Zn 23 (4 O) 3.47 14.3 -17.2 -17.3 -17.7 0.86", "O 125 (Zn4) 3.48 1.69 1.45 1.42 1.47 0.90", "O 73 (Zn5, was InZn3) 3.52 -2.59 -1.60 -1.52 -1.60 0.78", "O 97 (Zn4) 3.54 0.84 -1.42 -1.41 -1.47 0.23", "Zn 59 (4 O) 3.55 -16.5 -14.6 -14.9 -15.3 0.90", "O 113 (Zn4) 3.61 2.08 -2.54 -2.42 -2.61 0.73", "O 81 (Zn4) 3.84 2.89 2.73 2.61 2.80 0.64", "O 72 (Zn4) 3.87 2.92 2.65 2.57 2.74 0.81", "O 136 (InZn3) 3.91 2.01 2.35 2.22 2.47 0.10", "Zn 31 (4 O) 3.99 -17.2 -16.3 -16.5 -17.1 0.41"]}, "run_times": ["r²SCAN ground state, with core levels and field gradients, in VASP, 2 runs (150 to 151 atoms): 456 to 463 s each on 16 vCPUs (Intel Xeon).", "LAK ground state, with core levels and field gradients, in VASP (151 atoms): 426 s on 16 vCPUs (Intel Xeon).", "HSE06 ground state, with core levels and field gradients, in VASP (151 atoms): 2,455 s on 16 vCPUs (AMD EPYC)."]}